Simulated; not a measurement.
{"formula": "C7H5Br2O2Re", "space_group": "P2_1/m", "property": "effective masses", "method": {"name": "r²SCAN+rVV10 without spin–orbit coupling or phonons, as the bare bands' conductivity masses, averaged over each edge's carriers at 300 K", "program": "The DFT code and BoltzTraP2 26.3.1"}, "notes": ["A carrier's mass is the harmonic mean over directions.", "The distance to the next band is the least at one k-point, among the states within 0.1 eV of the edge.", "Spin–orbit coupling on its heavy atoms can change the masses markedly.", "Coordinates of k are in the reciprocal axes of the conventional cell."], "caution": "Some of these results are doubtful; see the notes after them.", "values": {"electron_mass_mₑ": 1.7, "electron_masses_by_direction_mₑ": {"along b": 1.2, "at 5° from a": 1.9, "at 5° from the normal to the ab plane": 2.5}, "electron_density_of_states_mass_mₑ": 1.7, "effective_density_of_conduction_states_at_300_K_per_cm3": 5.3e+19, "conduction_bottom_at": "zone-boundary point k = (0.5, 0, 0)", "distance_to_the_next_conduction_band_eV": 0.24, "hole_mass_mₑ": 3.3, "hole_masses_by_direction_mₑ": {"along a": 1.3, "along b": 7.7, "normal to the ab plane": 41}, "hole_density_of_states_mass_mₑ": 6.1, "effective_density_of_valence_states_at_300_K_per_cm3": 3.8e+20, "valence_top_at": "zone-boundary point k = (0, 0, 0.5)", "distance_to_the_next_valence_band_eV": 0.0}, "structure": {"cell": {"a": 6.211, "b": 12.187, "c": 6.371, "beta": 108.69}, "sites": [["Re", "2e", 0.0079, 0.25, 0.4667], ["H", "2e", 0.8354, 0.25, 0.8393], ["H", "4f", 0.261, 0.571, 0.4243], ["H", "4f", 0.4238, 0.6398, 0.8479], ["C", "2e", 0.77, 0.25, 0.6605], ["C", "4f", 0.2209, 0.1498, 0.6548], ["C", "4f", 0.2811, 0.6553, 0.4798], ["C", "4f", 0.3733, 0.6923, 0.7041], ["O", "4f", 0.3497, 0.0898, 0.7682], ["Br", "4f", 0.0833, 0.1113, 0.188]], "relaxed_in": "r²SCAN+rVV10", "starting_structure": "a measured one from the Crystallography Open Database"}, "ground_state": {"method": "r²SCAN+rVV10", "program": "dft", "energy_above_hull_meV_per_atom": 222, "magnetic_order": "none"}, "notes_on_the_results": {"notes": ["The remaining notes are on the crystal's structure and ground state.", "Its volume ends 6% smaller than in the measured structure from which it began. The calculation leaves out thermal and zero-point expansion.", "In our tests on crystals of molecules, so narrow a gap in r²SCAN+rVV10 was typically 25 to 40% narrower than HSE06's."], "on_the_method": {"known_error": "We have no test on crystals of molecules or on bands as narrow as its holes', whose masses depend strongly on the functional, and whose real carriers often hop as small polarons."}}, "run_times": {"this_property": ["r²SCAN+rVV10 single point with band energies, 6 runs (34 atoms, 18 k-points): from 9 s (bands at 44 k-points) to 29 s (bands at 320 k-points) on 16 vCPUs (AMD EPYC), summing to 2.0 min.", "r²SCAN+rVV10 single point with band energies (34 atoms, 18 k-points, bands at 1 k-point): 19 s on 4 vCPUs (Intel Xeon).", "BoltzTraP2, band interpolation and Boltzmann transport (34 atoms, 4 bands, 661 irreducible k-points): 22 s on 4 vCPUs (AMD EPYC).", "Together these used 36 vCPU-minutes."]}}